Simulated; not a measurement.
{"formula": "SnNbF6", "space_group": "C2/m", "property": "magnetic ordering temperature, exchange couplings and magnons", "method": {"name": "r²SCAN fit to collinear orders' energies, with a classical Monte Carlo", "program": "The DFT code and UppASD 6.0.2", "known_error": "On insulators in our tests, it came within a quarter of the measured ordering temperature for 8 of 17, and was mostly too high."}, "notes": ["These values belong to the calculated collinear order, which may well not be the real one, and another order would have others.", "The couplings are from the energies of collinear orders, with the relaxed crystal held. 14 runs were made, in cells of up to 64 atoms. The k-meshes have 18 to 36 points.", "The model leaves out anisotropy, which can hold a collinear order against a small gain.", "The Curie–Weiss temperature is much rougher than an ordering temperature, and can have the wrong sign where couplings compete.", "A coupling's neighbours are the number of such pairs that an atom of its first site has, on average.", "With the same couplings, quantum spins S would have mean-field and Curie–Weiss temperatures (S + 1)/S times as large as these classical ones.", "The values leave out spin–orbit coupling.", "The remaining notes are on the crystal's structure and ground state.", "r²SCAN can choose the wrong magnetic order, or give one to a crystal that really has none."], "caution": "The crystal's structure or ground state is in some doubt; see the notes after the results.", "structure": {"cell": {"a": 9.697, "b": 6.296, "c": 5.795, "beta": 121.13}, "sites": [["Sn", "2a", 0, 0, 0], ["Nb", "2d", 0, 0.5, 0.5], ["F", "4i", 0.2825, 0, 0.1632], ["F", "8j", 0.0557, 0.2699, 0.3298]], "relaxed_in": "r²SCAN", "starting_structure": "a calculated one from the Alexandria database"}, "values": {"curie_temperature_K": null, "mean_field_temperature_K": null, "curie_weiss_temperature_K": 1.5, "model_keeps_the_order": false, "magnon_bandwidth_meV": null, "mean_spins_with_what_they_induce_μB": {"Nb": 1.0}, "chief_couplings": [{"pair": "Nb–Nb", "distance_Å": 5.79, "neighbours": 2, "J_meV": -0.03}, {"pair": "Nb–Nb", "distance_Å": 5.79, "neighbours": 4, "J_meV": 0.02}, {"pair": "Nb–Nb", "distance_Å": 6.16, "neighbours": 4, "J_meV": 0.03}, {"pair": "Nb–Nb", "distance_Å": 6.3, "neighbours": 2, "J_meV": 0.08}, {"pair": "Nb–Nb", "distance_Å": 8.34, "neighbours": 2, "J_meV": 0.05}, {"pair": "Nb–Nb", "distance_Å": 8.56, "neighbours": 4, "J_meV": -0.01}]}, "ground_state": {"method": "r²SCAN", "program": "dft", "energy_above_hull_meV_per_atom": 99, "magnetic_order": "ferromagnetic", "kind_of_order_is_decided_in_this_method": false}, "notes_on_the_results": {"notes": ["They are fitted to E = −Σ J e·e over pairs of unit vectors, so a positive J favours parallel spins. There are 6 couplings, out to 8.6 Å, which take in those of longer bonds. The fit misses the energies by 0.00 meV per spin, where those energies span 0.34 meV per spin.", "All of one atom's couplings add up to: Nb +0.39 meV.", "Cooled in UppASD, the model ends in a spiral with a period of about 18 Å, 0.01 meV per spin below this order. That gain is 7.1% of the cooled state's energy. In that state the Nb–Nb pairs at 5.79 Å that are parallel in this order have a mean cosine of +0.14, and the Nb–Nb pairs at 6.16 Å that are parallel in this order have a mean cosine of +0.62.", "In a classical Monte Carlo (UppASD) the cooled state orders at 1.1 K, against 1.6 K in mean field. Since that state isn't the collinear order that was calculated, neither of its temperatures is given as a value.", "The remaining notes are on the crystal's structure and ground state.", "The crystal's relaxation began in space group Fm-3m with 8 atoms in the primitive cell, and didn't keep that symmetry.", "The magnetic order is undecided, since the lowest states are too close to rank with confidence.", "The gap depends on the order: in r²SCAN and on the same k-points, another state, with opposed spins and no net moment, has a gap that is 0.16 eV wider.", "Without a U, the gap in r²SCAN of a compound with moments on an open d shell can be several times too narrow."]}, "run_times": {"this_property": ["r²SCAN single point, 14 runs (spin-polarised): from 14 s (32 atoms, 36 k-points) to 74 s (64 atoms, 18 k-points) on 16 vCPUs (AMD EPYC), summing to 7.9 min.", "UppASD, classical Heisenberg Monte Carlo temperature scan with the model's ground state (4 spins and 36 couplings per cell, supercells of some thousands of spins): 26 s on 16 vCPUs (AMD EPYC).", "Together these used 2.2 vCPU-hours."]}}